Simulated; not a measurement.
{"formula": "WMo2", "space_group": "Fmmm", "property": "orbital make-up of the electronic states", "method": {"name": "r²SCAN, with Löwdin's projections of the states", "program": "our DFT code", "known_error": "In our tests on 61 crystals, our DFT code and VASP agreed within 0.05 eV on a centre and 1 point on a share nine times in ten, but another choice of orbitals often changes a share by 10 to 60% of itself, and typically moves a centre by 0.1 eV, or by 0.3 for an early metal's d and 0.7 for a metal's p."}, "notes": ["Our DFT code projects the states on free atoms' orbitals, made orthogonal by Löwdin's method, and our own script averages over energy, so counts and shares are approximate.", "A shell's centre is the mean energy of the middle 80% of its filled states, over all its element's atoms, and its marks are the means around their 10% and 90% points. Its count includes its share of the bonds, so a formally empty shell has one too.", "Energies are from the Fermi level, and states are counted down to −17 eV. A shell may have gaps between its marks, so its centre is a mean and needn't be a level. Weight in a distant band can pull a mark far out, and the centre too.", "Densities of states are of both spins, and are converged to about 5%, except beside narrow peaks and in dips. Those at the Fermi level are averaged over about 0.1 eV, so beside a steep edge they take in its tail.", "The rest of the states lies in shells that aren't named, such as most elements' outer s, or in no orbital, as between the atoms. Most metals' empty p shells aren't projected on, so their neighbours' counts and shares take in part of that weight.", "These states are calculated without spin–orbit coupling, which would split W 5d."], "structure": {"cell": {"a": 3.157, "b": 4.467, "c": 13.391}, "sites": [["W", "4a", 0, 0, 0], ["Mo", "8i", 0, 0, 0.3332]], "relaxed_in": "r²SCAN", "starting_structure": "a calculated one, made by putting other elements into a structure from the Materials Project or the Crystallography Open Database and relaxing it with the learned potential PET-OMat"}, "values": {"filled_shells": {"W 5d": {"electrons_per_atom": 4.9, "centre_eV": -3.17, "lower_mark_eV": -5.2, "upper_mark_eV": -1.2}, "Mo 4d": {"electrons_per_atom": 5.2, "centre_eV": -3.02, "lower_mark_eV": -4.9, "upper_mark_eV": -1.2}}, "states_at_the_fermi_level_per_eV_per_atom": 0.48, "mean_states_per_eV_per_atom_in_ranges_from_the_fermi_level": {"−1.5 to 0 eV": 0.52, "−0.3 to 0 eV": 0.46, "0 to 0.3 eV": 0.58, "0 to 1.5 eV": 0.87}, "shares_at_the_fermi_level_percent": {"Mo 4d": 62, "W 5d": 25, "the rest": 13}, "states_at_the_fermi_level_per_eV_per_atom_of_its_element": {"W 5d": 0.36, "Mo 4d": 0.45}}, "ground_state": {"method": "r²SCAN", "program": "our DFT code", "energy_above_hull_meV_per_atom": 6, "magnetic_order": "none"}, "notes_on_the_results": {"notes": ["Within 1.5 eV of the Fermi level the density of states, per eV and atom and averaged over about 0.1 eV, is highest (1.14) at +1.40 eV. Within 1.5 eV of the Fermi level it is lowest (0.43) at −0.45 eV."]}, "run_times": {"this_property": ["Our DFT code, r²SCAN single point with density of states (3 atoms, 14×14×14 k-mesh, 26×26×26 k-mesh for the density of states): 14 s on 16 vCPUs (AMD EPYC)."]}}